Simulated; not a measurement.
{"material": "amorphous La₂O₃", "defect": "interstitial Ag", "method": "These results are calculated by density functional theory, in the hybrid HSE06 unless a key names another functional. The film is modelled by 6 periodic cells, with no surface, which were chosen from 9 for a low energy and a wide gap. First the learned potential PET-MAD-S 1.6 quenched them from the melt at about 400 K/ps, with springs to keep hot anions from pairing. r²SCAN then aged each by keeping whichever of over 100 local disturbances lowered it, and r²SCAN+rVV10 relaxed it to zero stress. Plain r²SCAN then relaxed its atoms once more. Each site is a random hollow of a cell. The film only relaxes about the defect, and isn't melted or annealed with it, so an impurity that was there during growth may be bonded otherwise. The search can move the defect by a bond or more, and to another place at each charge. Our plane-wave PAW DFT code relaxed each charge at fixed volume and spin, first in r²SCAN (500 eV) from distorted starts and from the neighbouring charges' structures, and then in HSE06 (450 eV) from the best of those, at Γ. Spin–orbit coupling and zero-point motion are left out. Charged cells have Kumagai and Oba's correction, and vertical levels that of Gake et al., both in our own code, with the film's dielectric constants from perturbation theory in r²SCAN, at Γ in one to three of its cells.", "known_error": "In our tests, mostly on vacancies, H and main-group guests in oxides and nitrides, a site's thermodynamic level in HSE06 moved by 0.05 eV in VASP at the same structures (root mean square), by 0.2 in a cell four times as large, and by 0.2 with 60% more starts, which moved a mean of six sites by 0.1. Most hardly moved, and a few by 1 eV or more. Those starts moved HSE06's vertical levels by 0.4 eV, and formation energies in both HSE06 and r²SCAN by 0.2, apart from two sites in Si₃N₄. Where we compared them, HSE06's gaps of such cells lay from about 1.5 eV under measured ones (SiO₂ and AlN) to about 1 over (Nb₂O₅), so whether a level near an edge is in a real film's gap isn't settled.", "check_against_measurements": "In HSE06, eleven vertical levels in amorphous oxides were 0.9 eV from measured absorption, photoemission and detrapping energies (root mean square), which misses our bar of 0.6, though an absorption also has the attraction that these leave out. The error in a change was 1.2 eV, against 2.1 for predicting none. HSE06's thermodynamic levels in two silicate glasses failed against redox potentials in melts: under 80% of pairs were in order, and changes were worse than predicting none. A melt compensates each charge and these cells don't, and the errors follow the defect's charge, by about 1 eV for each unit.", "definitions": "A level is the Fermi level at which two relaxed charges are equal in energy, whatever barrier lies between them. A vertical level keeps the atoms of its first charge, and has no attraction between electron and hole. Each method's edges are its own highest filled and lowest empty levels of the same cell with nothing added. They can be tail states, and they and the film's own traps can lie on the miscoordinated atoms that a fast quench leaves. U is the level at which a charge gains an electron less that at which it loses one. It is given only at sites where every carrier is on or beside the defect, and the spin on the Ag changes in both steps with no bond between anions made or broken, so its mean needn't be the difference of the mean levels. A carrier counts as spread if under about half of it lies in a sphere of 15 atoms' volume. So small a cell can't hold a shallow, hydrogen-like state. A state with no unpaired electron is spin-restricted. Each method has its own state of each charge, which is the lowest that it found, except that one with a spread carrier has to be 0.7 eV lower to count, and one with a carrier trapped elsewhere 0.5 eV. Charges that weren't tried can be lower, as the film itself can trap further carriers. A bond is any contact within 0.45 Å of the covalent radii's sum that no third atom bridges at over 80°. Formation energies have the Fermi level at the method's own valence edge, and exchange atoms with fcc Ag. They leave out what the glass itself gained, where undoing the defect shows a gain. If the Ag held all the change, its formal valence would be the charge. An atom's spin or share is that in its Voronoi cell.", "charges_tried": ["+3", "+2", "+1", "0", "−1"], "site": "6 of 6", "place_angstrom": [5.61, 5.64, 2.24], "the_host_cells_atoms_by_number_of_bonds_in_r2scan": {"La": {"5": 3, "6": 23, "7": 14, "8": 2}, "O": {"3": 3, "4": 44, "5": 16}}, "structure_before_relaxing_made_from_the_r2scan_host": {"lattice_angstrom": [[11.763, 0.133, 0.508], [0.148, 12.619, -0.641], [0.507, -0.644, 12.442]], "positions_angstrom": {"La1": [4.9, 6.65, 0.11], "La2": [3.25, 6.05, 3.95], "La3": [11.26, 0.66, 9.32], "La4": [10.27, 8.8, 2.62], "La5": [2.39, 3.33, 6.77], "La6": [8.41, 4.09, 10.87], "La7": [2.24, -0.14, 11.68], "La8": [8.56, 5.63, 2.0], "La9": [11.44, 1.19, 5.77], "La10": [11.15, 10.33, 11.17], "La11": [7.39, 9.09, 0.15], "La12": [10.57, 4.49, 8.13], "La13": [5.77, 4.69, 7.75], "La14": [5.37, 11.52, 13.13], "La15": [9.02, 0.75, 11.76], "La16": [5.88, 3.0, 1.33], "La17": [10.83, 2.67, 1.48], "La18": [8.22, 11.24, 5.18], "La19": [4.63, 0.29, 8.05], "La20": [3.09, 0.0, 4.68], "La21": [10.42, 10.08, 7.62], "La22": [5.29, 2.91, 4.64], "La23": [7.67, 7.21, 9.2], "La24": [2.41, 2.78, 2.23], "La25": [2.46, 9.59, 0.31], "La26": [1.73, 9.49, 4.25], "La27": [8.2, 12.56, 1.99], "La28": [4.46, 2.84, 10.71], "La29": [0.79, 7.15, 7.1], "La30": [11.17, 6.83, 11.3], "La31": [8.42, 7.64, 5.76], "La32": [1.03, 3.37, 10.28], "La33": [7.15, 10.84, 9.11], "La34": [8.69, 2.94, 4.54], "La35": [11.38, 5.59, 4.7], "La36": [5.13, 8.79, 6.54], "La37": [3.19, 6.36, 9.71], "La38": [1.31, 6.09, 0.81], "La39": [11.7, 11.97, 2.15], "La40": [7.97, 1.79, 7.76], "La41": [2.54, 10.24, 7.99], "La42": [5.28, 9.07, 2.79], "O43": [1.47, 4.91, 2.9], "O44": [10.33, 1.34, 3.71], "O45": [7.55, 0.8, 4.77], "O46": [3.27, 7.17, 1.8], "O47": [4.41, 1.22, 3.04], "O48": [1.11, 7.24, 4.57], "O49": [9.79, 9.48, 5.41], "O50": [9.73, 9.42, 0.28], "O51": [0.74, 4.85, 6.16], "O52": [6.69, 0.79, 0.65], "O53": [1.86, 7.25, 11.5], "O54": [3.02, 7.94, 7.86], "O55": [6.02, 2.31, 9.01], "O56": [9.95, 2.95, 6.5], "O57": [3.56, 10.74, 2.41], "O58": [0.97, 1.09, 1.41], "O59": [6.95, 3.37, 6.25], "O60": [11.13, 8.57, 9.47], "O61": [6.77, 7.31, 1.73], "O62": [8.06, 9.31, 7.71], "O63": [3.36, 11.28, 6.01], "O64": [6.32, 3.8, 12.03], "O65": [1.75, 2.03, 4.67], "O66": [10.68, 6.77, 1.2], "O67": [4.11, 1.57, 6.24], "O68": [8.5, 3.43, 0.53], "O69": [10.13, 4.22, 3.13], "O70": [8.18, 4.81, 8.68], "O71": [12.67, 11.51, 9.62], "O72": [6.72, 9.39, 4.86], "O73": [3.74, 2.07, 0.28], "O74": [3.93, 10.87, 11.56], "O75": [0.88, 9.51, 6.49], "O76": [3.46, 4.86, 11.63], "O77": [0.66, 9.4, 2.09], "O78": [10.22, 12.44, 6.68], "O79": [3.91, 8.33, 4.59], "O80": [7.13, 3.88, 3.13], "O81": [4.99, 10.53, 8.24], "O82": [4.28, 4.15, 2.76], "O83": [9.38, 6.87, 3.82], "O84": [7.45, 9.13, 10.51], "O85": [1.0, 11.84, 3.81], "O86": [10.2, 6.61, 6.96], "O87": [9.74, 0.25, 0.97], "O88": [6.65, 10.83, 1.75], "O89": [8.63, 6.46, 11.32], "O90": [9.62, 11.54, 9.63], "O91": [4.85, 8.98, 0.29], "O92": [0.86, 3.81, 0.19], "O93": [3.5, 4.12, 8.79], "O94": [6.42, 6.92, 7.04], "O95": [0.72, 11.12, -0.45], "O96": [9.54, 11.03, 2.99], "O97": [9.22, 2.01, 9.71], "O98": [11.63, 1.48, 11.48], "O99": [3.16, 1.04, 9.76], "O100": [0.98, 5.73, 9.03], "O101": [10.74, 4.51, 10.67], "O102": [6.94, -0.33, 7.74], "O103": [5.66, 6.17, 9.94], "O104": [4.16, 4.63, 5.79], "O105": [12.28, 2.61, 8.56], "Ag106": [5.61, 5.64, 2.24]}}, "gap_in_hse06_ev": 4.62, "gap_in_r2scan_ev": 3.64, "levels": [{"charges": "+3/+2", "above_valence_edge_in_hse06_ev": 1.41, "below_conduction_edge_in_hse06_ev": 3.22, "above_valence_edge_in_r2scan_ev": 0.87}, {"charges": "+2/+1", "above_valence_edge_in_hse06_ev": 1.29, "below_conduction_edge_in_hse06_ev": 3.34, "above_valence_edge_in_r2scan_ev": 0.76}, {"charges": "+1/0", "above_valence_edge_in_hse06_ev": 2.87, "below_conduction_edge_in_hse06_ev": 1.75, "above_valence_edge_in_r2scan_ev": 2.14}, {"charges": "0/−1", "above_valence_edge_in_hse06_ev": 2.53, "below_conduction_edge_in_hse06_ev": 2.09, "above_valence_edge_in_r2scan_ev": 1.83}, {"charges": "+3/+1", "above_valence_edge_in_hse06_ev": 1.35, "below_conduction_edge_in_hse06_ev": 3.28, "above_valence_edge_in_r2scan_ev": 0.82}, {"charges": "+1/−1", "above_valence_edge_in_hse06_ev": 2.7, "below_conduction_edge_in_hse06_ev": 1.92, "above_valence_edge_in_r2scan_ev": 1.98}], "vertical_levels": [{"from_charge": "+3", "to_charge": "+2", "above_valence_edge_in_hse06_ev": 2.71, "below_conduction_edge_in_hse06_ev": 1.91}, {"from_charge": "+2", "to_charge": "+3", "above_valence_edge_in_hse06_ev": 0.2, "below_conduction_edge_in_hse06_ev": 4.43}, {"from_charge": "+2", "to_charge": "+1", "above_valence_edge_in_hse06_ev": 2.98, "below_conduction_edge_in_hse06_ev": 1.65}, {"from_charge": "+1", "to_charge": "0", "above_valence_edge_in_hse06_ev": 4.3, "below_conduction_edge_in_hse06_ev": 0.33}, {"from_charge": "0", "to_charge": "+1", "above_valence_edge_in_hse06_ev": 1.5, "below_conduction_edge_in_hse06_ev": 3.12}, {"from_charge": "0", "to_charge": "−1", "above_valence_edge_in_hse06_ev": 3.65, "below_conduction_edge_in_hse06_ev": 0.98}, {"from_charge": "−1", "to_charge": "0", "above_valence_edge_in_hse06_ev": 1.49, "below_conduction_edge_in_hse06_ev": 3.14}], "u_by_charge_in_hse06_ev": {"+2": -0.12, "+1": 1.59, "0": -0.34}, "gained_by_the_glass_itself_in_hse06_ev": 0.02, "gained_by_the_glass_itself_in_r2scan_ev": 0.02, "states_in_hse06": [{"charge": "+3", "unpaired_electrons": 0, "carriers": "on or beside the defect", "lowest_of_the_charges_tried_at_fermi_levels": "below 1.35 eV", "formation_energy_in_r2scan_ev": -2.07, "correction_included_in_hse06_ev": 1.01, "bonds_of_the_added_Ag": "O at 1.96, O at 1.98, O at 2.00, O at 2.00 Å", "other_minima": [{"uncorrected_energy_over_this_in_hse06_ev": 0.81, "unpaired_electrons": 2, "carriers": "some trapped elsewhere in the film"}], "unpaired_electrons_tried_in_either_method": [0, 2], "starts": {"HSE06": 2, "r²SCAN": 16}, "largest_force_ev_per_angstrom": 0.024, "relaxed_positions_of_atoms_that_moved_over_0.15_angstrom": {"La1": [5.13, 6.7, -0.31], "La2": [2.99, 5.99, 4.45], "La3": [11.38, 0.8, 9.38], "La4": [10.5, 8.82, 2.76], "La6": [8.59, 4.11, 11.0], "La8": [8.95, 5.83, 1.78], "La9": [11.33, 1.36, 5.57], "La10": [11.0, 10.39, 11.02], "La11": [7.42, 9.23, 0.29], "La12": [10.46, 4.42, 8.04], "La13": [5.93, 4.77, 7.68], "La14": [5.35, 11.52, 13.4], "La15": [8.55, 0.71, 11.43], "La16": [6.04, 2.9, 1.4], "La17": [10.73, 2.64, 1.28], "La18": [7.8, 10.92, 4.53], "La19": [4.64, 0.06, 8.08], "La20": [2.91, 0.0, 4.8], "La21": [10.26, 10.42, 7.28], "La22": [5.25, 2.68, 4.8], "La23": [7.78, 7.3, 9.3], "La25": [2.43, 9.71, 0.2], "La27": [8.34, 12.7, 1.74], "La28": [4.57, 2.67, 10.82], "La29": [0.59, 7.22, 7.18], "La30": [11.48, 7.0, 11.46], "La32": [1.03, 3.53, 10.42], "La34": [8.58, 3.23, 4.34], "La36": [5.04, 8.62, 6.58], "La37": [3.22, 6.25, 9.58], "La38": [1.59, 6.03, 0.92], "La40": [8.04, 1.35, 7.84], "La41": [2.4, 10.17, 7.97], "La42": [5.07, 8.95, 2.81], "O44": [10.0, 1.39, 3.58], "O45": [7.03, 1.76, 3.46], "O46": [3.95, 6.74, 2.1], "O47": [4.11, 1.21, 3.16], "O48": [0.86, 7.41, 4.29], "O49": [9.54, 9.58, 5.22], "O51": [1.27, 5.16, 6.01], "O52": [6.58, 0.68, 0.66], "O53": [2.07, 7.19, 11.47], "O55": [6.62, 0.82, 9.66], "O56": [10.26, 3.48, 6.01], "O59": [7.05, 3.02, 6.39], "O61": [6.74, 7.21, 1.9], "O62": [8.2, 9.19, 7.76], "O63": [3.24, 11.24, 6.11], "O64": [6.43, 3.72, 11.93], "O65": [1.68, 2.07, 4.81], "O66": [11.1, 6.95, 1.41], "O67": [4.05, 1.47, 6.37], "O68": [8.4, 3.2, 0.49], "O69": [10.13, 4.27, 2.92], "O70": [8.27, 4.95, 8.82], "O72": [6.58, 9.06, 4.81], "O73": [3.83, 2.26, 0.42], "O74": [3.9, 10.97, 11.78], "O75": [0.68, 9.56, 6.48], "O76": [3.62, 4.8, 11.56], "O77": [0.82, 9.56, 2.02], "O78": [10.3, 12.82, 6.67], "O79": [3.71, 8.27, 4.68], "O80": [7.17, 4.63, 3.01], "O81": [4.97, 10.36, 8.21], "O82": [4.48, 4.14, 2.98], "O84": [7.7, 9.33, 10.65], "O85": [0.85, 11.91, 3.79], "O86": [10.26, 6.45, 6.86], "O87": [9.59, 0.32, 0.58], "O88": [6.68, 10.84, 2.14], "O89": [8.1, 6.45, 11.54], "O90": [9.58, 11.67, 9.34], "O92": [0.92, 3.92, 0.31], "O93": [3.86, 4.01, 8.78], "O96": [9.6, 11.04, 2.8], "O97": [9.39, 2.22, 9.61], "O98": [11.93, 1.61, 11.45], "O99": [3.31, 0.93, 9.81], "O101": [10.78, 4.71, 11.47], "O102": [6.95, -0.55, 7.11], "O103": [5.63, 6.41, 9.76], "O104": [4.32, 4.58, 5.92], "O105": [12.25, 2.81, 8.62], "Ag106": [5.59, 5.73, 2.61]}}, {"charge": "+2", "unpaired_electrons": 1, "carriers": "on or beside the defect", "formation_energy_in_r2scan_ev": -1.2, "correction_included_in_hse06_ev": 0.6, "bonds_of_the_added_Ag": "O at 2.07, O at 2.13, O at 2.15, O at 2.17 Å", "atoms_with_most_spin": [{"atom": "Ag106", "spin": 0.37}, {"atom": "O82", "spin": 0.16, "from_the_added_atom_angstrom": 2.1, "bonds": "Ag at 2.13, La at 2.41, La at 2.50, La at 2.52, La at 2.67 Å"}, {"atom": "O46", "spin": 0.15, "from_the_added_atom_angstrom": 2.2, "bonds": "Ag at 2.17, La at 2.56, La at 2.59, La at 2.61, La at 2.62 Å"}, {"atom": "O61", "spin": 0.15, "from_the_added_atom_angstrom": 2.2, "bonds": "Ag at 2.15, La at 2.50, La at 2.54, La at 2.55, La at 2.76 Å"}], "other_minima": [{"uncorrected_energy_over_this_in_hse06_ev": 0.17, "unpaired_electrons": 1}, {"uncorrected_energy_over_this_in_hse06_ev": 0.35, "unpaired_electrons": 1, "carriers": "some trapped elsewhere in the film"}], "unpaired_electrons_tried_in_either_method": [1], "starts": {"HSE06": 3, "r²SCAN": 16}, "largest_force_ev_per_angstrom": 0.024, "relaxed_positions_of_atoms_that_moved_over_0.15_angstrom": {"La1": [5.1, 6.72, -0.23], "La2": [3.05, 5.92, 4.36], "La3": [11.38, 0.83, 9.38], "La4": [10.58, 8.73, 2.92], "La6": [8.58, 4.13, 11.02], "La8": [8.85, 5.82, 1.86], "La9": [11.32, 1.34, 5.57], "La10": [11.01, 10.43, 10.99], "La11": [7.46, 9.23, 0.32], "La12": [10.43, 4.42, 8.1], "La13": [5.92, 4.75, 7.69], "La14": [5.37, 11.49, 13.41], "La15": [8.54, 0.73, 11.45], "La16": [6.02, 2.93, 1.44], "La17": [10.73, 2.65, 1.28], "La18": [7.79, 10.88, 4.52], "La19": [4.65, 0.08, 8.07], "La20": [2.9, 0.0, 4.8], "La21": [10.29, 10.4, 7.31], "La22": [5.24, 2.67, 4.79], "La23": [7.72, 7.3, 9.34], "La25": [2.43, 9.72, 0.17], "La27": [8.34, 12.67, 1.75], "La28": [4.59, 2.7, 10.83], "La29": [0.62, 7.22, 7.22], "La30": [11.43, 7.01, 11.45], "La32": [1.06, 3.55, 10.42], "La34": [8.58, 3.19, 4.36], "La36": [5.01, 8.62, 6.58], "La38": [1.55, 6.08, 0.94], "La40": [8.04, 1.34, 7.83], "La41": [2.4, 10.2, 7.94], "La42": [5.06, 8.92, 2.8], "O44": [10.0, 1.34, 3.58], "O45": [7.03, 1.7, 3.5], "O46": [3.8, 6.82, 2.04], "O47": [4.09, 1.17, 3.15], "O48": [0.59, 7.53, 3.91], "O49": [9.53, 9.55, 5.26], "O50": [9.74, 9.41, 0.1], "O51": [1.35, 5.26, 5.93], "O53": [2.02, 7.19, 11.48], "O55": [6.61, 0.85, 9.66], "O56": [10.25, 3.45, 6.06], "O57": [3.52, 10.71, 2.57], "O59": [7.03, 3.0, 6.42], "O62": [8.21, 9.19, 7.79], "O65": [1.66, 2.08, 4.83], "O66": [10.97, 6.96, 1.38], "O67": [4.02, 1.5, 6.38], "O68": [8.41, 3.23, 0.48], "O69": [10.14, 4.25, 2.96], "O70": [8.22, 4.95, 8.82], "O72": [6.57, 9.04, 4.83], "O73": [3.8, 2.28, 0.4], "O74": [3.92, 10.99, 11.78], "O75": [0.71, 9.53, 6.43], "O76": [3.6, 4.81, 11.59], "O77": [0.83, 9.63, 1.93], "O78": [10.31, 12.8, 6.68], "O79": [3.66, 8.23, 4.7], "O80": [7.2, 4.52, 3.05], "O81": [4.96, 10.37, 8.2], "O82": [4.39, 4.05, 3.0], "O84": [7.59, 9.31, 10.65], "O85": [0.85, 11.89, 3.77], "O86": [10.29, 6.44, 6.89], "O87": [9.58, 0.34, 0.58], "O88": [6.67, 10.84, 2.17], "O89": [8.16, 6.45, 11.54], "O90": [9.55, 11.68, 9.34], "O92": [0.87, 3.96, 0.3], "O93": [3.84, 4.03, 8.78], "O95": [0.66, 11.15, -0.6], "O96": [9.59, 10.96, 2.8], "O97": [9.38, 2.23, 9.6], "O98": [11.95, 1.62, 11.45], "O99": [3.33, 0.96, 9.81], "O101": [10.79, 4.72, 11.25], "O102": [6.94, -0.55, 7.09], "O103": [5.61, 6.4, 9.83], "O104": [4.34, 4.58, 5.91], "O105": [12.26, 2.84, 8.62], "Ag106": [5.59, 5.77, 2.66]}}, {"charge": "+1", "unpaired_electrons": 0, "carriers": "on or beside the defect", "lowest_of_the_charges_tried_at_fermi_levels": "above 1.35 eV and below 2.70 eV", "formation_energy_in_r2scan_ev": -0.44, "correction_included_in_hse06_ev": 0.26, "bonds_of_the_added_Ag": "O at 2.04, O at 2.06, La at 3.14 Å", "other_minima": [{"uncorrected_energy_over_this_in_hse06_ev": 0.1, "unpaired_electrons": 0}], "unpaired_electrons_tried_in_either_method": [0, 2], "starts": {"HSE06": 2, "r²SCAN": 18}, "largest_force_ev_per_angstrom": 0.032, "relaxed_positions_of_atoms_that_moved_over_0.15_angstrom": {"La1": [5.05, 6.68, -0.2], "La2": [3.18, 6.05, 4.12], "La4": [10.34, 8.9, 2.76], "La5": [2.27, 3.24, 6.81], "La8": [9.08, 5.83, 1.6], "La9": [11.03, 0.91, 5.64], "La14": [5.39, 11.55, 13.31], "La16": [5.97, 2.9, 1.17], "La20": [2.82, 0.02, 4.75], "La22": [5.2, 2.75, 4.66], "La24": [2.47, 2.8, 2.01], "La27": [8.26, 12.73, 2.07], "La30": [11.41, 7.01, 11.38], "La32": [0.87, 3.51, 10.44], "La34": [8.68, 3.08, 4.48], "La38": [1.55, 6.14, 0.86], "O44": [10.23, 1.44, 3.45], "O45": [8.24, 0.77, 5.32], "O46": [3.49, 7.05, 1.86], "O47": [4.05, 1.24, 3.08], "O55": [5.98, 2.36, 8.82], "O59": [6.95, 3.41, 6.1], "O61": [7.04, 7.35, 1.97], "O64": [6.34, 3.78, 11.84], "O65": [1.36, 1.79, 5.14], "O66": [11.01, 6.97, 1.34], "O69": [10.09, 4.31, 2.98], "O70": [8.27, 4.94, 8.74], "O74": [3.99, 10.89, 11.71], "O78": [10.3, 12.34, 6.84], "O80": [7.01, 2.25, 3.16], "O82": [4.63, 4.2, 2.81], "O84": [7.59, 9.16, 10.55], "O85": [0.86, 11.73, 3.73], "O86": [10.21, 6.52, 6.81], "O88": [6.65, 10.94, 1.93], "O89": [8.06, 6.4, 11.5], "O99": [3.28, 0.91, 9.76], "O100": [0.81, 5.71, 9.1], "O101": [10.68, 4.75, 11.48], "O103": [5.54, 6.3, 9.8], "O105": [12.21, 2.8, 8.8], "Ag106": [5.96, 5.77, 2.66]}}, {"charge": "0", "unpaired_electrons": 1, "carriers": "on or beside the defect", "formation_energy_in_r2scan_ev": 1.71, "bonds_of_the_added_Ag": "O at 2.32, O at 2.42, La at 3.09, La at 3.19, La at 3.67, La at 3.68 Å", "atoms_with_most_spin": [{"atom": "Ag106", "spin": 0.48}], "other_minima": [{"uncorrected_energy_over_this_in_hse06_ev": 0.17, "unpaired_electrons": 1}], "unpaired_electrons_tried_in_either_method": [1], "starts": {"HSE06": 3, "r²SCAN": 21}, "largest_force_ev_per_angstrom": 0.023, "relaxed_positions_of_atoms_that_moved_over_0.15_angstrom": {"La4": [10.33, 8.94, 2.64], "La8": [8.92, 5.83, 1.72], "La9": [11.05, 0.96, 5.67], "La14": [5.4, 11.55, 13.29], "La20": [2.83, 0.02, 4.74], "La22": [5.16, 2.78, 4.63], "La24": [2.46, 2.84, 2.03], "La27": [8.26, 12.72, 2.09], "La34": [8.64, 3.09, 4.52], "O44": [10.25, 1.45, 3.48], "O45": [8.27, 0.75, 5.33], "O47": [4.05, 1.23, 3.07], "O65": [1.4, 1.85, 5.03], "O66": [10.83, 6.87, 1.12], "O74": [3.99, 10.91, 11.7], "O78": [10.31, 12.31, 6.84], "O80": [7.01, 2.22, 3.18], "O82": [4.5, 4.19, 2.74], "O83": [9.55, 6.99, 3.72], "O85": [0.86, 11.74, 3.75], "O88": [6.67, 10.92, 1.89], "O105": [12.24, 2.71, 8.73], "Ag106": [6.31, 5.68, 3.36]}}, {"charge": "−1", "unpaired_electrons": 0, "carriers": "on or beside the defect", "lowest_of_the_charges_tried_at_fermi_levels": "above 2.70 eV", "formation_energy_in_r2scan_ev": 3.53, "correction_included_in_hse06_ev": -0.15, "bonds_of_the_added_Ag": "La at 3.14, La at 3.26, La at 3.27, La at 3.29, La at 3.34 Å", "unpaired_electrons_tried_in_either_method": [0], "starts": {"HSE06": 1, "r²SCAN": 16}, "largest_force_ev_per_angstrom": 0.022, "relaxed_positions_of_atoms_that_moved_over_0.15_angstrom": {"La4": [10.33, 8.95, 2.6], "La8": [8.82, 5.89, 1.8], "La9": [11.03, 0.98, 5.67], "La11": [7.41, 9.25, 0.14], "La14": [5.39, 11.56, 13.31], "La20": [2.81, 0.0, 4.76], "La22": [5.13, 2.76, 4.64], "La24": [2.41, 2.83, 2.08], "La27": [8.25, 12.74, 2.11], "La34": [8.61, 3.11, 4.55], "O44": [10.23, 1.47, 3.48], "O45": [8.29, 0.75, 5.33], "O47": [4.03, 1.17, 3.1], "O59": [6.84, 3.23, 6.21], "O61": [6.96, 7.46, 1.59], "O65": [1.39, 1.87, 5.0], "O66": [10.79, 6.86, 1.11], "O67": [3.97, 1.5, 6.26], "O69": [10.04, 4.35, 3.1], "O74": [3.97, 10.95, 11.71], "O78": [10.3, 12.32, 6.85], "O80": [6.98, 2.21, 3.21], "O83": [9.61, 7.04, 3.74], "O85": [0.83, 11.74, 3.75], "O88": [6.67, 10.94, 1.88], "O105": [12.23, 2.71, 8.73], "Ag106": [6.53, 5.65, 3.93]}}]}